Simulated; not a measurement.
{"formula": "BaNi2Ge2", "space_group": "Pnma", "property": "plasma frequency and Fermi velocity", "method": {"name": "r²SCAN", "program": "The DFT code and BoltzTraP2 26.3.1", "known_error": "In our tests on 28 metals, its plasma frequencies missed the measured ones by 13% in the median and were mostly too high, most of all in the magnets Fe and FeSn, at 1.7 and 2.6 times the measured."}, "notes": ["BoltzTraP2 interpolated the bands from 252 irreducible k-points. The sums over the Fermi surface are at 300 K, without spin–orbit coupling. The plasma frequency is Drude's, unscreened. All electrons are taken to have one mean free path λ, which isn't calculated. Correlations that make electrons heavier are left out."], "structure": {"cell": {"a": 8.301, "b": 11.578, "c": 4.265}, "sites": [["Ba", "4c", 0.1407, 0.25, 0.2429], ["Ni", "8d", 0.1451, 0.5018, 0.8468], ["Ge", "8d", 0.0988, 0.5774, 0.3376]], "relaxed_in": "r²SCAN", "starting_structure": "a calculated one from the Open Quantum Materials Database"}, "values": {"plasma_frequency_eV": 2.38, "rms_fermi_velocity_1e5_m_per_s": 3.56, "resistivity_times_mean_free_path_1e-16_ohm_m2": 35.8, "lowest_plasma_frequency_eV": 1.96, "highest_plasma_frequency_eV": 3.01, "resistivity_times_mean_free_path_along_best_axis_1e-16_ohm_m2": 27.2, "resistivity_times_mean_free_path_along_worst_axis_1e-16_ohm_m2": 46.0}, "ground_state": {"method": "r²SCAN", "program": "dft", "energy_above_hull_meV_per_atom": 0, "magnetic_order": "none"}, "notes_on_the_results": {"notes": ["The plasma frequency is 3.01 eV along b, 2.00 along c and 1.96 along a, with a root mean square of 2.38.", "The resistivity times λ is 27.2 × 10⁻¹⁶ Ω m² along b, 39.7 along c and 46.0 along a, with a harmonic mean of 35.8."]}, "run_times": {"this_property": ["r²SCAN single point with band energies, 5 runs (20 atoms, 120 k-points): from 23 s (bands at 46 k-points) to 53 s (bands at 252 k-points) on 16 vCPUs (AMD EPYC), summing to 3.5 min.", "BoltzTraP2, band interpolation and Boltzmann transport, 3 runs (20 atoms, 10 bands): from 3 s (46 irreducible k-points) to 3 s (252 irreducible k-points) on 4 vCPUs (Intel Xeon), summing to 9 s.", "Together these used 57 vCPU-minutes."]}}